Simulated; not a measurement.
{"formula": "BaSe", "space_group": "Fm-3m", "property": "the gap and the moments in a hybrid functional", "method": {"name": "a hybrid functional, starting from the crystal as relaxed in r²SCAN+rVV10", "program": "dft", "settings": {"hybrid": "B3LYP"}, "run_in": "B3LYP", "as_run": ["The DFT code calculated the crystal as relaxed in r²SCAN+rVV10, with no atom moved, in B3LYP, which has 20% exact exchange at every range, with parameters fitted to molecules."], "in_general": "Bands and any moments are made self-consistent in the hybrid from the ground state's magnetic order, with atoms held and without spin–orbit coupling. The less a crystal screens, the more exact exchange it needs. In our tests against 125 nonmagnetic solids' measured gaps, HSE06 was mostly nearer where PBE0 gave under 5 eV, which averaged 0.5 too wide. PBE0 was nearer above. Beyond 6.5 eV both fell short. The DFT code gives the levels and the moments, and our own scripts find the band edges among them."}, "notes": ["The DFT code calculated the crystal as relaxed in r²SCAN+rVV10, with no atom moved, in B3LYP, which has 20% exact exchange at every range, with parameters fitted to molecules."], "values": {"band_gap_by_B3LYP_in_eV": 3.29}, "structure": {"cell": {"a": 6.608}, "sites": [["Ba", "4a", 0, 0, 0], ["Se", "4b", 0.5, 0.5, 0.5]], "relaxed_in": "r²SCAN+rVV10", "starting_structure": "a measured one from the Crystallography Open Database"}, "notes_on_the_results": {"notes": ["Band gap (B3LYP): 3.29 eV, indirect, from Γ to X. The least direct gap is 3.51 eV, at X. r²SCAN+rVV10's own gap is 2.31 eV, and its least direct gap is 2.51 eV."]}, "run_times": {"this_calculation": ["B3LYP single point with band energies (2 atoms, 5×5×5 k-mesh, bands at 2 k-points): 8 s on 16 vCPUs (Intel Xeon)."]}}